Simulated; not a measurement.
{"formula": "BaDy2Se4", "space_group": "Pnma", "property": "electric field gradients and quadrupole couplings", "method": {"name": "r²SCAN+rVV10", "program": "our DFT code", "known_error": "In our tests on 74 crystals, 83 quadrupole couplings of various elements lay typically 10% from the measured ones, and within 25% four times in five, though small ones can be far off."}, "notes": ["The gradients are for atoms at rest. Vzz is the tensor's principal value of largest size. A coupling is the size of eQVzz/h, for the isotope's tabulated quadrupole moment Q (Stone, IAEA, INDC(NDS)-0833, 2021). A site's number counts its element's sites in the structure's order.", "Any hyperfine field from the 4f moments of Dy is left out.", "The remaining notes are on the crystal's structure and ground state.", "Dy is calculated as trivalent, with its 4f electrons held in the core, so their moment and levels are left out. Its PAW file is pslibrary's, regenerated with an added f projector that was set by agreement with VASP.", "The gap in r²SCAN+rVV10 is typically 20 to 30% too narrow, by our tests."], "caution": "Some of these results are doubtful; see the notes after them.", "values": {"sites": {"Ba": {"Vzz_1e21_V_per_m2": 2.71, "asymmetry": 0.56, "Vzz_axis": "along b", "isotope": "137Ba", "quadrupole_coupling_size_MHz": 15.5, "highest_NQR_line_MHz": 8.14}, "Dy1": {"Vzz_1e21_V_per_m2": null}, "Dy2": {"Vzz_1e21_V_per_m2": null}, "Se1": {"Vzz_1e21_V_per_m2": -3.2, "asymmetry": 0.71}, "Se2": {"Vzz_1e21_V_per_m2": -2.04, "asymmetry": 0.12}, "Se3": {"Vzz_1e21_V_per_m2": -2.74, "asymmetry": 0.03}, "Se4": {"Vzz_1e21_V_per_m2": -3.64, "asymmetry": 0.26}}}, "structure": {"cell": {"a": 12.709, "b": 4.171, "c": 15.066}, "sites": [["Ba", "4c", 0.2408, 0.25, 0.1645], ["Dy", "4c", 0.065, 0.25, 0.3916], ["Dy", "4c", 0.0793, 0.25, 0.9002], ["Se", "4c", 0.0851, 0.25, 0.5774], ["Se", "4c", 0.2934, 0.25, 0.837], ["Se", "4c", 0.3735, 0.25, 0.5251], ["Se", "4c", 0.4762, 0.25, 0.2831]], "relaxed_in": "r²SCAN+rVV10", "starting_structure": "a calculated one from the Materials Project"}, "ground_state": {"method": "r²SCAN+rVV10", "program": "our DFT code", "energy_above_hull_meV_per_atom": 0, "magnetic_order_without_4f_moments": "none"}, "notes_on_the_results": {"notes": ["In 10²¹ V/m², Vzz comes out as +4.37 (asymmetry 0.73) at Dy1 and −1.23 (asymmetry 0.25) at Dy2. That isn't given as a value, since the 4f electrons are frozen as a round shell, which leaves out their own gradient."]}, "run_times": {"this_property": ["Our DFT code, r²SCAN+rVV10 single point with electric field gradients (28 atoms, 60 k-points): 31 s on 16 vCPUs (AMD EPYC)."]}}